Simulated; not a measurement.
{"material": "amorphous Hf₆₇Si₂₇Zr₆ oxide", "nominal_atomic_percent": {"Hf": 22.33, "O": 66.67, "Si": 9.0, "Zr": 2.0}, "how_its_cells_were_made": "The learned potential PET-MAD-S 1.6 cooled 6 melts of about 100 atoms (starting temperature 4200 to 4500 K) at 92 to 99 K/ps, with its pressure corrected to DFT's, to 45% of their starting temperature, and then to 300 K in a few ps. VASP, in r²SCAN+rVV10 without spin, then relaxed each glass's atoms and volume at 0 K. Springs kept the hot anions from pairing. So fast a quench leaves more disorder than a real glass has, and the composition may really crystallise or unmix.", "cell": "Number 4 of 6. One cell's values scatter about the glass's.", "atoms_in_the_cell": {"Hf": 22, "O": 66, "Si": 9, "Zr": 2}, "structure": {"method": "A learned potential's quench, last relaxed in r²SCAN+rVV10 by our DFT code.", "cubic_cell_side_angstrom": 10.909, "positions_angstrom": {"Hf": [[0.46, 2.23, 6.86], [7.48, 7.73, 7.54], [6.47, 0.82, 10.16], [5.34, 7.9, 1.9], [3.38, 1.3, 8.17], [3.14, 6.4, 10.06], [0.31, 4.55, 4.23], [1.81, 9.47, 7.86], [2.95, 5.76, 6.37], [3.38, 9.26, 5.16], [6.8, 6.12, 10.43], [5.36, 4.62, 8.22], [3.87, 2.66, 5.29], [3.84, 0.77, 2.3], [9.17, 8.31, 1.89], [4.69, 9.23, 9.4], [6.63, 10.41, 3.44], [3.39, 4.65, 2.66], [10.59, 7.81, 5.5], [4.09, 3.23, 0.03], [10.19, 7.28, 9.61], [0.6, 5.33, 0.91]], "O": [[4.99, 9.89, 2.29], [1.4, 9.03, 5.97], [3.3, 2.68, 1.93], [4.63, 2.85, 8.97], [0.13, 2.75, 5.0], [7.89, 9.7, 6.84], [8.14, 7.3, 9.47], [7.64, 3.25, 2.87], [7.32, 5.69, 3.3], [5.5, 3.8, 1.43], [2.82, 10.46, 9.61], [8.01, 4.83, 0.76], [0.09, 8.66, 2.54], [7.28, 1.25, 8.04], [0.97, 6.8, 4.13], [3.37, 5.44, 8.32], [4.43, 6.33, 2.56], [9.14, 10.85, 9.13], [5.1, 0.28, 8.73], [0.22, 9.1, 9.1], [4.95, 1.34, 0.39], [8.05, 1.97, 10.63], [6.01, 6.55, 8.45], [2.49, 1.97, 10.07], [3.52, 10.3, 7.03], [4.93, 5.13, 10.26], [1.37, 4.44, 2.56], [4.96, 1.64, 6.54], [9.58, 0.79, 6.67], [6.28, 9.84, 10.54], [7.12, 7.37, 1.14], [4.6, 4.46, 6.37], [6.53, 8.18, 3.64], [3.36, 0.98, 4.22], [2.74, 4.77, 0.48], [7.24, 6.79, 5.81], [8.16, 9.95, 2.36], [1.1, 6.38, 10.03], [1.9, 6.93, 1.62], [9.04, 7.47, 3.93], [2.5, 2.42, 6.72], [9.75, 2.51, 8.36], [10.65, 3.82, 0.03], [4.62, 7.7, 10.86], [5.8, 8.95, 7.78], [9.81, 4.82, 2.76], [1.27, 0.57, 7.83], [5.88, 1.38, 2.89], [3.72, 7.43, 5.76], [9.6, 9.14, 0.07], [0.84, 4.13, 7.29], [9.92, 5.46, 8.6], [2.37, 0.06, 1.22], [2.55, 4.5, 4.73], [2.65, 8.8, 3.38], [0.37, 0.41, 10.57], [3.04, 8.09, 8.8], [7.6, 0.39, 5.02], [9.96, 6.7, 0.65], [9.59, 7.74, 7.27], [9.89, 9.66, 5.05], [4.99, 3.63, 3.83], [5.3, 9.99, 5.06], [10.15, 5.55, 5.76], [1.07, 6.64, 7.04], [7.25, 4.44, 9.16]], "Si": [[6.05, 3.0, 2.73], [10.83, 5.46, 7.27], [1.44, 7.83, 2.86], [8.82, 10.53, 5.78], [10.29, 10.2, 10.02], [7.51, 7.0, 4.24], [8.87, 1.16, 8.12], [8.24, 4.69, 2.39], [1.98, 0.53, 10.67]], "Zr": [[8.94, 3.61, 10.04], [5.99, 10.79, 6.8]]}}, "density": {"method": "The volume that VASP's r²SCAN+rVV10 gave after the learned potential's quench.", "known_error": "It was 4% from the measured density (root mean square) in 45 oxide glasses and dense films.", "g_per_cm3": 6.93}, "thermal_conductivity": {"method": "Calculated by the harmonic theory of Allen and Feldman, in r²SCAN+rVV10 without spin, by our plane-wave PAW DFT code. That relaxed the cell's atoms again at its volume, to 0.003 eV/Å, and found its force constants by perturbation theory, at 500 eV and Γ. They were interpolated to 4×4×4 wavevectors, with the long-ranged forces of the Born charges. A mode's diffusivity sums its couplings to the others by the heat flux, and we gave that sum's delta function a Gaussian's standard deviation of 1.2 meV, which is four spacings of the lower half of the modes. The modes have Bose–Einstein statistics, and the structure is frozen at every temperature. Anharmonicity, the long free paths of sound waves, any electrons' heat and a film's interfaces are left out.", "known_error": "It usually reads low, and it failed its check on films. For about 55 bulk oxide glasses at room temperature, it gave a median 0.8 of the measured value, and 0.65 to 1.1 for eight in ten. About a quarter of those were measured as diffusivities, which we multiplied by our own heat capacities. For 19 oxide and nitride films the median was 0.8 too, but that range was 0.5 to 1.6, and it predicted the changes between one laboratory's films no better than assuming none. In–Zn and In–Ga–Zn oxides read 0.45 to 0.75, and no oxide of Hf or Zr could be checked. Other temperatures are nearly unchecked, and the cold values can be much lower still, as Si₃N₄'s was at 100 K.", "at_300_k_w_per_m_k": 0.657, "along_x_y_and_z_at_300_k_w_per_m_k": [0.657, 0.663, 0.649], "by_temperature_w_per_m_k": {"100 K": 0.326, "150 K": 0.446, "200 K": 0.538, "250 K": 0.606, "300 K": 0.657, "400 K": 0.722, "500 K": 0.76, "600 K": 0.783}}, "dielectric_response": {"method": "Perturbation theory in r²SCAN+rVV10 by our DFT code, on a shifted 2×2×2 mesh, with the ions' part from the harmonic modes at Γ. One soft mode can dominate that part in a cell.", "known_error": "These weren't themselves checked against measurements. In 356 oxide cells both constants were a median 2% above those of a method in VASP, whose static constant erred by about 25% against measured oxides. That one was 1.6 to 1.8 times too high for five of nine films with much La or Zr, and only 0.4 to 0.6 of the four highest measured constants, those of Nb₂O₅, SrTa₂O₆, LaLuO₃ and a bismuth borate.", "electronic_dielectric_constant": 3.62, "static_dielectric_constant": 13.8, "mean_born_charges_e": {"Hf": 4.82, "O": -2.23, "Si": 3.46, "Zr": 4.93}}, "run_times": ["r²SCAN+rVV10 relaxation, perturbation theory with a field and Allen–Feldman sums in our DFT code (99 atoms): 662 s on 16 vCPUs (AMD EPYC)."]}